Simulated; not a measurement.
{"series": "HBr splitting across the bonds of hydrogenated amorphous silicon nitride (SiN:H) with 20% H", "what_changes": "the bond", "about": "These values are gathered from the members' own records, and the series may have further members that aren't given here. A pair of members is compared in the methods that have both. The methods disagree on it if two put it in opposite orders, each by more than any stated margin, and it's otherwise too close to tell if one is within that margin. Signs are counted likewise. A percentage is null where the mean size is within the margin. Agreement between methods doesn't show that they're right.", "quantities": [{"quantity": "the lowest energy of reaction, in eV", "methods_and_checks": ["Plane-wave PAW DFT in VASP 6.6.1, at Γ, in periodic amorphous cells with no surface, which a learned potential quenched or annealed and DFT relaxed. The learned potential PET-MAD searched the bonds, and r²SCAN+rVV10 repeated a few. The other methods are single points at its structures. A molecule H–Y splits across a bond M–X, to give M–Y and X–H. It reacts, with no second one to help it, and energies have no zero-point term. A top is a path's highest saddle, and its barrier counts from the lowest minimum found before it, inside the film. A lowest value is among the few bonds that DFT repeated, and a typical one is a mean over about three near the potential's median. Energies over the free gas include the strain of making room in a cell of fixed volume, which a surface would spare, and which can outweigh the bonds' own energies in a dense film or for a large molecule. At a metal, Y usually ends among several cations, of which M is only one and needn't be the nearest, so a film's different bonds can give much the same products. In a silicate X may have no second Si, so that the reaction there cuts no bridge between two Si. These reactions missed our thin check against measurements: the lowest energies of reaction were about 1.1 eV (530%) too low, the measured ones lay between our lowest and typical ones, and one of three orders was wrong. In small molecules all four functionals put such tops about 0.2 eV (15%) under CCSD(T)'s, so their agreement doesn't bound the error. A typical value is also unsure by about 0.2 eV (11 to 27%), from the choice of bonds. In films with a metal, a harder search moved values by up to 0.4 eV (about half their size), and a large molecule's typical ones by far more."], "members": [{"member": "Si–H", "r²SCAN+rVV10": -1.2, "r²SCAN": -0.95, "rev-vdW-DF2": -1.18, "PBE0-D3(BJ)": -1.22}, {"member": "Si–N", "note": "With the gas taken from the path's start, the film relaxes to a form 0.13 eV over its first, so energies over the bare film may be too high by as much.", "r²SCAN+rVV10": -1.27, "r²SCAN": -0.9, "rev-vdW-DF2": -1.03, "PBE0-D3(BJ)": -1.52}], "agreement": {"margin": 0.1, "all methods": {"on_each_member's_sign": {"agree": 2, "disagree": 0}, "on_each_pair's_order": {"agree": 0, "disagree": 1}}, "r²SCAN against r²SCAN+rVV10": {"on_each_member's_sign": {"agree": 2, "disagree": 0}, "on_each_pair's_order": {"agree": 0, "disagree": 0, "too_close_to_tell": 1}, "mean_difference": 0.31, "mean_absolute_difference_as_percent_of_the_mean_size": 25.1, "mean_absolute_difference_in_changes_between_members_as_percent_of_their_mean_size": null}, "rev-vdW-DF2 against r²SCAN+rVV10": {"on_each_member's_sign": {"agree": 2, "disagree": 0}, "on_each_pair's_order": {"agree": 0, "disagree": 0, "too_close_to_tell": 1}, "mean_difference": 0.13, "mean_absolute_difference_as_percent_of_the_mean_size": 10.5, "mean_absolute_difference_in_changes_between_members_as_percent_of_their_mean_size": null}, "PBE0-D3(BJ) against r²SCAN+rVV10": {"on_each_member's_sign": {"agree": 2, "disagree": 0}, "on_each_pair's_order": {"agree": 0, "disagree": 0, "too_close_to_tell": 1}, "mean_difference": -0.135, "mean_absolute_difference_as_percent_of_the_mean_size": 10.9, "mean_absolute_difference_in_changes_between_members_as_percent_of_their_mean_size": null}}}, {"quantity": "a typical energy of reaction, in eV", "methods_and_checks": ["Plane-wave PAW DFT in VASP 6.6.1, at Γ, in periodic amorphous cells with no surface, which a learned potential quenched or annealed and DFT relaxed. The learned potential PET-MAD searched the bonds, and r²SCAN+rVV10 repeated a few. The other methods are single points at its structures. A molecule H–Y splits across a bond M–X, to give M–Y and X–H. It reacts, with no second one to help it, and energies have no zero-point term. A top is a path's highest saddle, and its barrier counts from the lowest minimum found before it, inside the film. A lowest value is among the few bonds that DFT repeated, and a typical one is a mean over about three near the potential's median. Energies over the free gas include the strain of making room in a cell of fixed volume, which a surface would spare, and which can outweigh the bonds' own energies in a dense film or for a large molecule. At a metal, Y usually ends among several cations, of which M is only one and needn't be the nearest, so a film's different bonds can give much the same products. In a silicate X may have no second Si, so that the reaction there cuts no bridge between two Si. These reactions missed our thin check against measurements: the lowest energies of reaction were about 1.1 eV (530%) too low, the measured ones lay between our lowest and typical ones, and one of three orders was wrong. In small molecules all four functionals put such tops about 0.2 eV (15%) under CCSD(T)'s, so their agreement doesn't bound the error. A typical value is also unsure by about 0.2 eV (11 to 27%), from the choice of bonds. In films with a metal, a harder search moved values by up to 0.4 eV (about half their size), and a large molecule's typical ones by far more."], "members": [{"member": "Si–H", "note": "It's over 3 bonds. The potential found a path of this reaction's own at only 19 of 40 random bonds.", "r²SCAN+rVV10": 0.02, "r²SCAN": 0.31, "rev-vdW-DF2": 0.03, "PBE0-D3(BJ)": -0.12}, {"member": "Si–N", "note": "It's over 2 bonds. The potential found a path of this reaction's own at only 2 of 24 random bonds. A doubt at one of them: With the gas taken from the path's start, the film relaxes to a form 0.13 eV over its first, so energies over the bare film may be too high by as much.", "r²SCAN+rVV10": -0.05, "r²SCAN": 0.32, "rev-vdW-DF2": 0.13, "PBE0-D3(BJ)": -0.32}], "agreement": {"margin": 0.1, "all methods": {"on_each_member's_sign": {"agree": 0, "disagree": 2}, "on_each_pair's_order": {"agree": 0, "disagree": 0, "too_close_to_tell": 1}}, "r²SCAN against r²SCAN+rVV10": {"on_each_member's_sign": {"agree": 0, "disagree": 0, "too_close_to_tell": 2}, "on_each_pair's_order": {"agree": 0, "disagree": 0, "too_close_to_tell": 1}, "mean_difference": 0.33, "mean_absolute_difference_as_percent_of_the_mean_size": null, "mean_absolute_difference_in_changes_between_members_as_percent_of_their_mean_size": null}, "rev-vdW-DF2 against r²SCAN+rVV10": {"on_each_member's_sign": {"agree": 0, "disagree": 0, "too_close_to_tell": 2}, "on_each_pair's_order": {"agree": 0, "disagree": 0, "too_close_to_tell": 1}, "mean_difference": 0.095, "mean_absolute_difference_as_percent_of_the_mean_size": null, "mean_absolute_difference_in_changes_between_members_as_percent_of_their_mean_size": null}, "PBE0-D3(BJ) against r²SCAN+rVV10": {"on_each_member's_sign": {"agree": 0, "disagree": 0, "too_close_to_tell": 2}, "on_each_pair's_order": {"agree": 0, "disagree": 0, "too_close_to_tell": 1}, "mean_difference": -0.205, "mean_absolute_difference_as_percent_of_the_mean_size": null, "mean_absolute_difference_in_changes_between_members_as_percent_of_their_mean_size": null}}}]}